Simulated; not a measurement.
{"formula": "GaP", "space_group": "F-43m", "property": "the optical frequencies, with the atoms that move in each", "method": {"name": "lattice dynamics at Γ, starting from the crystal as relaxed in r²SCAN+rVV10", "program": "our DFT code", "run_in": "r²SCAN+rVV10", "as_run": ["Our DFT code calculated the vibrations at Γ from displacements in r²SCAN+rVV10, for the relaxed crystal."], "in_general": "The harmonic frequencies at the zone centre of the primitive cell are calculated in the ground state's own method and magnetic order, for a metal or an insulator. They leave out the longitudinal shift, anharmonicity and the rest of the zone, so they can't show that a crystal is stable. Against 15 or more crystals' measurements, r²SCAN's and HSE06's highest frequency was typically 2 or 3% off, more if soft. Our DFT code gives the force constants, or VASP the forces on displaced atoms, from which our own scripts take them. The scripts impose the crystal's symmetry and the acoustic sum rule, and find the modes."}, "notes": ["Our DFT code calculated the vibrations at Γ from displacements in r²SCAN+rVV10, for the relaxed crystal."], "structure": {"cell": {"a": 5.437}, "sites": [["Ga", "4a", 0, 0, 0], ["P", "4c", 0.25, 0.25, 0.25]], "relaxed_in": "r²SCAN+rVV10", "starting_structure": "a measured one from the Crystallography Open Database"}, "values": {"lowest_optical_vibration_at_Γ_in_cm⁻¹": 363, "highest_vibration_at_Γ_without_the_longitudinal_shift_in_cm⁻¹": 363}, "notes_on_the_results": {"notes": ["Optical vibrations at Γ in cm⁻¹: 363 (×3). Its kinetic energy is 69% P and 31% Ga. In a polar crystal these are the transverse frequencies.", "Each element's frequency in cm⁻¹, if one of its atoms moved in every primitive cell, all in step, with the other atoms held, as a root mean square over sites and directions: Ga 201 and P 302. That leaves out the forces between an atom and its own copies, the nearest 3.8 Å away, so an atom that moved alone could be far faster. The root mean square of all the frequencies at Γ, with the three acoustic ones as zero, is 257 cm⁻¹."]}, "run_times": {"this_calculation": ["Our DFT code, r²SCAN+rVV10 finite-difference Γ-point phonons with their ground state (2 atoms, 7×7×7 k-mesh): 11 s on 4 vCPUs (Intel Xeon)."]}}